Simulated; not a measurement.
{"formula": "BaSr2Mg", "space_group": "P4mm", "property": "plasma frequency and Fermi velocity", "method": {"name": "r²SCAN", "program": "The DFT code and BoltzTraP2 26.3.1", "known_error": "In our tests on 28 metals, its plasma frequencies missed the measured ones by 13% in the median and were mostly too high, most of all in the magnets Fe and FeSn, at 1.7 and 2.6 times the measured."}, "notes": ["BoltzTraP2 interpolated the bands from 115 irreducible k-points. The sums over the Fermi surface are at 300 K, without spin–orbit coupling. The plasma frequency is Drude's, unscreened. All electrons are taken to have one mean free path λ, which isn't calculated. Correlations that make electrons heavier are left out.", "These are the figures of the magnetic order that is given, and can change much with that order."], "values": {"plasma_frequency_eV": 2.4, "rms_fermi_velocity_1e5_m_per_s": 3.71, "resistivity_times_mean_free_path_1e-16_ohm_m2": 34.9, "lowest_plasma_frequency_eV": 1.24, "highest_plasma_frequency_eV": 2.8, "resistivity_times_mean_free_path_along_best_axis_1e-16_ohm_m2": 26.7, "resistivity_times_mean_free_path_along_worst_axis_1e-16_ohm_m2": 91.6, "spin_polarisation_of_current_percent": 8}, "structure": {"cell": {"a": 4.331, "c": 10.576}, "sites": [["Ba", "1a", 0, 0, 0], ["Sr", "1a", 0, 0, 0.3901], ["Sr", "1b", 0.5, 0.5, 0.6839], ["Mg", "1b", 0.5, 0.5, 0.2082]], "relaxed_in": "r²SCAN", "starting_structure": "a calculated one from the Alexandria database"}, "ground_state": {"method": "r²SCAN", "program": "dft", "energy_above_hull_meV_per_atom": null, "magnetic_order": "ferrimagnetic", "kind_of_order_is_decided_in_this_method": false}, "notes_on_the_results": {"notes": ["The plasma frequency is 2.80 eV in the ab plane and 1.24 along c, with a root mean square of 2.40.", "The resistivity times λ is 26.7 × 10⁻¹⁶ Ω m² in the ab plane and 91.6 along c, with a harmonic mean of 34.9.", "The mean plasma frequency is 1.76 eV for the majority spin and 1.62 eV for the minority spin, which add in squares. In these sums the two spins have 0.43 and 0.36 states per eV and atom, with root-mean-square velocities of 3.71 and 3.72 × 10⁵ m/s. With one relaxation time, the current's spin polarisation is 8%, in favour of the majority spin.", "The remaining notes are on the crystal's structure and ground state.", "The magnetic order is undecided, since the lowest states are too close to rank with confidence. The spin density's absolute value adds up to 1.46 μB per formula unit, and the moments within atomic spheres, without their signs, to 0.08. Before it's relaxed, this state lies 8.6 meV per atom below the one without spin. DFT often gives a metal weak moments that the real one lacks, so this one's may not be real.", "The lowest antiferromagnetic state lies 0.1 meV per atom above this one, with the full k-points and before either is relaxed.", "The energy above the hull has no value, since the competing phases weren't searched for spins that no one atom holds, which could lower them too."]}, "run_times": {"this_property": ["r²SCAN single point with band energies, 3 runs (4 atoms, 1,152 k-points, spin-polarised): from 3.3 min (bands at 320 k-points) to 8.4 min (bands at 50 k-points) on 4 vCPUs (Intel Xeon), summing to 20 min.", "BoltzTraP2, band interpolation and Boltzmann transport, 2 runs (4 atoms, 9 bands): 7 s (50 irreducible k-points) and 8 s (115 irreducible k-points) on 4 vCPUs (AMD EPYC).", "Together these used 81 vCPU-minutes."]}}